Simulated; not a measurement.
{"formula": "Cs2CuPS4", "space_group": "Fddd", "property": "electric field gradients and quadrupole couplings", "method": {"name": "r²SCAN+rVV10", "program": "dft", "known_error": "In our tests on 74 crystals, 83 quadrupole couplings of various elements lay typically 10% from the measured ones, and within 25% four times in five, though small ones can be far off."}, "notes": ["The gradients are for atoms at rest. Vzz is the tensor's principal value of largest size. A coupling is the size of eQVzz/h, for the isotope's tabulated quadrupole moment Q (Stone, IAEA, INDC(NDS)-0833, 2021).", "The remaining notes are on the crystal's structure and ground state.", "r²SCAN+rVV10 puts Cu's and Ag's filled d levels too high, so such a compound's gap is typically 0.6 to 1.1 eV too narrow, and can close."], "values": {"sites": {"Cs": {"Vzz_1e21_V_per_m2": 10.1, "asymmetry": 0.58, "isotope": "133Cs", "quadrupole_coupling_size_MHz": 0.837, "highest_NQR_line_MHz": 0.173}, "Cu": {"Vzz_1e21_V_per_m2": -0.82, "asymmetry": 0.03, "Vzz_axis": "along a", "isotope": "63Cu", "quadrupole_coupling_size_MHz": 4.39, "highest_NQR_line_MHz": 2.19}, "P": {"Vzz_1e21_V_per_m2": 0.32, "asymmetry": 0.41}, "S": {"Vzz_1e21_V_per_m2": 18.0, "asymmetry": 0.24, "isotope": "33S", "quadrupole_coupling_size_MHz": 30.1, "highest_NQR_line_MHz": 15.2}}}, "structure": {"origin_choice": 2, "cell": {"a": 5.829, "b": 13.001, "c": 24.031}, "sites": [["Cs", "16g", 0.125, 0.125, 0.3002], ["Cu", "8a", 0.125, 0.125, 0.125], ["P", "8b", 0.125, 0.125, 0.625], ["S", "32h", 0.0885, 0.2863, 0.8266]], "relaxed_in": "r²SCAN+rVV10", "starting_structure": "a calculated one from the Alexandria database"}, "ground_state": {"method": "r²SCAN+rVV10", "program": "dft", "energy_above_hull_meV_per_atom": 43, "magnetic_order": "none"}, "notes_on_the_results": {"notes": ["By Löwdin's projections, Cu's d orbitals hold 9.82 electrons, and dxy + dx²−y² − (dxz + dyz)/2 − dz² is +0.03, with z along the axis of Vzz. These counts move charge from anions to cations, so they compare only between sites with like neighbours, and to about 0.03 electron. A positive imbalance makes Vzz more positive, but uneven p orbitals, which aren't counted, often outweigh it."]}, "run_times": {"this_property": ["r²SCAN+rVV10 single point with electric field gradients (16 atoms, 120 k-points): 14 s on 16 vCPUs (Intel Xeon).", "r²SCAN+rVV10 single point (16 atoms, 120 k-points): 19 s on 16 vCPUs (Intel Xeon).", "Together these used 8.8 vCPU-minutes."]}}